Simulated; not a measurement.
{"formula": "Sc3FeAl3Sn2", "space_group": "P-62m", "property": "magnetic ordering temperature, exchange couplings and magnons", "method": {"name": "r²SCAN linear response, with a classical Monte Carlo", "program": "The DFT code and UppASD 6.0.2"}, "notes": ["The spins are turned slightly, with all the electrons free to relax, and the energy is mapped on E = −Σ J e·e over pairs of unit vectors, so a positive J favours parallel spins.", "The Curie–Weiss temperature is much rougher than an ordering temperature, and can have the wrong sign where couplings compete.", "A coupling's neighbours are the number of such pairs that an atom of its first site has, on average.", "The values leave out spin–orbit coupling.", "The remaining notes are on the crystal's structure and ground state.", "r²SCAN puts the magnetic metals Cr, Fe and Co too low in energy beside many of their compounds, so one that has been made can seem unstable, most of all where that element is among its competing phases.", "r²SCAN can give a metal moments that are too large, or that the real one lacks, and can choose the wrong order."], "caution": "Some of these results are doubtful; see the notes after them.", "structure": {"cell": {"a": 6.991, "c": 4.092}, "sites": [["Sc", "3f", 0.3812, 0, 0], ["Fe", "1a", 0, 0, 0], ["Al", "3g", 0.7799, 0, 0.5], ["Sn", "2d", "1/3", "2/3", 0.5]], "relaxed_in": "r²SCAN", "starting_structure": "a calculated one from the Alexandria database"}, "values": {"neel_temperature_K": null, "mean_field_temperature_K": 448, "curie_weiss_temperature_K": -620, "model_keeps_the_order": true, "magnon_bandwidth_meV": 148, "fastest_magnon_speed_km_per_s": 93, "mean_spins_by_hirshfeld_partitioning_μB": {"Fe": 1.46}, "chief_couplings": [{"pair": "Fe–Fe", "distance_Å": 4.09, "neighbours": 2, "spins": "opposed", "J_meV": -63.0}, {"pair": "Fe–Fe", "distance_Å": 6.99, "neighbours": 6, "spins": "67% opposed", "J_meV": -1.1}, {"pair": "Fe–Fe", "distance_Å": 8.1, "neighbours": 12, "spins": "33% opposed", "J_meV": -0.5}, {"pair": "Fe–Fe", "distance_Å": 8.18, "neighbours": 2, "spins": "parallel", "J_meV": -5.7}]}, "ground_state": {"method": "r²SCAN", "program": "dft", "energy_above_hull_meV_per_atom": 48, "magnetic_order": "antiferromagnetic"}, "notes_on_the_results": {"notes": ["The state that began with all its spins parallel has lost its moments, and lies 46 meV per spin above this order in r²SCAN, which is far less than parallel spins do in the model. So its spins don't follow the model, and none of these values can be relied on.", "In this calculation it is a metal. The moment on Sc (0.15 μB) counts as induced, and not as a spin. Induced moments are by Hirshfeld's partitioning. The spins of Fe are given the atoms' own moments, by Hirshfeld's partitioning, since the DFT code's figure for the moment that turns with each is much smaller, or of the other sign. The magnons depend on that choice, and are rough.", "All of one atom's couplings add up to: Fe +116 meV. In such a sum each counts as positive where it favours this order. The model fades them out between 12 and 24 Å, and each sum is of the faded ones, though the chief couplings are given whole. In the model, parallel spins lie 138 meV per spin above this order, with the structure held.", "In the model this order is stable against every small turn, so no spiral, canting or other order lies lower.", "In a classical Monte Carlo (UppASD) it orders at 34 K, against 448 K in mean field. Its couplings of over a twentieth of the strongest join the spins only into chains. The Monte Carlo's figure then rests on what little holds the order together, and on the shape of the sample that was simulated, so it isn't given as a value. Whether and where the real crystal orders would also depend on quantum fluctuations and on the anisotropy, which is left out.", "The magnons are from linear spin-wave theory without anisotropy. The long waves' speed in the slowest direction couldn't be settled. The higher magnons would be broadened by the electrons' spin flips.", "The response is on a k-mesh of 288 points, with a smearing of 0.1 eV.", "A metal's distant couplings converge slowly. In our test on 142 metals of up to 16 atoms, by the force theorem, a k-mesh 1.5 times as fine, with the couplings faded out by 36 Å, changed the mean-field temperature by a median 1%. It changed those stiffnesses and magnon speeds that we would give as values by a median 3%, and one in ten by over 14%, and it reversed the order's stability against small turns in 9 of the metals."]}, "run_times": {"this_property": ["r²SCAN single point (18 atoms, 48 k-points, spin-polarised, light settings): 21 s on 4 vCPUs (AMD EPYC).", "r²SCAN single point with exchange couplings (18 atoms, 288 k-points, spin-polarised): 6.6 min on 16 vCPUs (Intel Xeon).", "UppASD, classical Heisenberg Monte Carlo temperature scan with the model's ground state and spin waves (2 spins and 310 couplings per cell, supercells of some thousands of spins): 4.7 min on 2 vCPUs (AMD EPYC).", "Together these used 1.9 vCPU-hours."]}}